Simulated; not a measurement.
{"formula": "Ca5AgO6", "space_group": "C2/m", "property": "magnetic ground state among collinear orders", "method": {"name": "r²SCAN", "program": "dft", "known_error": "On insulators without a U in our tests, it told rightly whether a magnet has a net moment or is an antiferromagnet in 124 of 135, missed measured ordered moments by 0.4 μB on average, and gave an order to 9 of 22 that really have none. Its competing phases and elements may have used one too. Put on one zero, their energies agreed within 0.13 meV per atom in nine of ten, but about one magnetic run in fifty ended in another state."}, "notes": ["The moments are spins alone, and a site's is that within a sphere whose radius is about 0.4 of its atom's shortest bond.", "A label such as O2 counts that element's sites, in the structure's order."], "caution": "Some of these results are doubtful; see the notes after them.", "structure": {"cell": {"a": 5.944, "b": 9.978, "c": 5.945, "beta": 112.01}, "sites": [["Ag", "2a", 0, 0, 0], ["Ca", "2d", 0, 0.5, 0.5], ["Ca", "4g", 0, 0.3359, 0], ["Ca", "4h", 0, 0.1619, 0.5], ["O", "4i", 0.2662, 0, 0.7306], ["O", "8j", 0.2445, 0.1669, 0.2465]], "relaxed_in": "r²SCAN", "starting_structure": "a calculated one from the Alexandria database"}, "values": {"magnetic_order": "antiferromagnetic", "kind_of_order_is_decided_in_this_method": true, "net_moment_μB_per_formula_unit": 0.0, "site_moments_μB": {"Ag": [0.37, -0.37], "O2": [0.16, -0.16]}, "list_of_orders": [{"order": "the ground state's order (spins opposed in none of the Ag–Ag pairs at 5.81 Å and half at 5.94 Å)", "energy_meV_per_magnetic_atom": -1.5}, {"order": "spins opposed in half of the Ag–Ag pairs at 5.81 Å and half at 5.94 Å", "energy_meV_per_magnetic_atom": -1.0}, {"order": "spins opposed in all of the Ag–Ag pairs at 5.81 Å and half at 5.94 Å", "energy_meV_per_magnetic_atom": -0.6}, {"order": "spins opposed in half of the Ag–Ag pairs at 5.81 Å and all at 5.94 Å", "energy_meV_per_magnetic_atom": -0.2}, {"order": "parallel spins", "energy_meV_per_magnetic_atom": 0}]}, "ground_state": {"method": "r²SCAN", "program": "dft", "energy_above_hull_meV_per_atom": 40}, "notes_on_the_results": {"notes": ["By their coarse meshes of k-points, the list's energies can be several meV off.", "Spins are parallel out to 5.81 Å, and opposed in half of the Ag–Ag pairs at 5.94 Å and in all at 6.65 Å. The spins form alternating (001) layers, 5.5 Å apart.", "This is the lowest state found from seven collinear starts. The list's distances and energies, per Ag, are from rougher runs with fewer k-points, on the structure relaxed from parallel spins. With the full k-points, and relaxed only where that promised a gain, this state lies 1.5 meV per Ag below parallel spins. Relaxing this order promised next to no gain, so its structure is the one to which the parallel start relaxed. The list leaves out further states, from 0.0 up.", "Without a U, the gap in r²SCAN of a compound with moments on an open d shell can be several times too narrow."]}}